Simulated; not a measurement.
{"step": "Si• + NH₃ → Si–NH₂ + H", "site": "a dangling bond on Si, backed by three O", "place": "4.3 Å into the amorphous SiO₂ from interface 2, Si(110) under SiO₂", "stack": "SiO₂ on Si(110)", "series": ["a molecule that passivates one dangling bond and frees an H atom (at H127, a dangling bond on Si, backed by three O) in a stack of SiO₂ on Si(110), by the molecule", "the step X• + NH₃ → X–NH₂ + H (X is the site's own atom), at the dangling bonds in a stack of SiO₂ on Si(110)", "X• + NH₃ → X–NH₂ + H (X is the site's own atom), at the dangling bond that H127 leaves in a stack of SiO₂ on Si(110), and in stacks of the same bonding, by the channel's share of Ge"], "model": "The clean cell has 231 atoms and is 10.9 × 11.5 Å in the plane. It repeats 19 Å of Si and 12 Å of amorphous SiO₂, with no vacuum. In the plane the Si has r²SCAN's lattice constant (a = 5.444 Å). The film is one small, fully bonded network of about 2.3 g/cm³, which stands in for the glass. The channel's atoms with one, two and three bonds to O number 10, 1 and 0 at interface 1, and 10, 0 and 0 at interface 2. The cell is one of 48 networks that were annealed by switching bonds under a model of springs, with six H atoms on chosen sorts of site. The learned potential PET-MAD relaxed the lowest, and r²SCAN chose among eight for a low energy, a clean gap, a small field in the channel and a usual density. The cell was aged until 47 anneals and pushes with PET-MAD proposed nothing that r²SCAN put 0.01 eV lower. r²SCAN then relaxed its atoms and its period. A real interface has many local structures, and this is only one.", "method": "Plane-wave PAW DFT in our DFT code, with waves that fade out about a cutoff of 510 eV and end at 561, the one k-point (¼, ¼, ¼) and 0.01 eV of Gaussian smearing. A model of springs sketched routes for this step, with its possible partners and the sides from which they meet. PET-MAD and another learned potential followed those, and proposed 6 routes. The meta-GGA r²SCAN took a single point at each one's top, and relaxed the ends of each, with all atoms free in a fixed lattice. It ran a climbing-image nudged elastic band of five inner images on 3 of them, and the one with about the lowest top is given, with a preference for the named bonds and for low ends. The screened hybrid HSE06 then relaxed that route's ends and band again. The values in the double range-separated hybrid HISS and the long-range corrected hybrid LC-ωPBE are single points on HSE06's structures. The values in r²SCAN+rVV10 and the GGA RPBE are single points on r²SCAN's structures. The periodic images of each stage's fitted dipole are removed by this study's own model of layered dielectrics. Every functional's start, top and end were solved with a search for lower electronic states. This is one step at one site of one model, and another mechanism can be lower. The energies have no vibrations, tunnelling or temperature.", "known_errors": "Against 10 measured activation energies of H₂'s reaction with dangling bonds and of the H's loss, with zero-point terms, HSE06 was 0.35 eV off on average (16% of their size). That missed our marks, but beat predicting no change between like cases. The others' mean misses were: HISS 0.36 eV (17%), r²SCAN 0.39 eV (18%). At the Si and Ge of a channel, its barriers counted from H₂ in the gas were on average 0.33 eV too low (21%), and its energies to free an H atom 0.48 eV too high (18%). Some of the measured barriers count from H₂ dissolved in the oxide, which could move that first error by 0.1 eV (6%) either way. Those are all in Si, SiGe, SiC or SiO₂, and no other material's, passivant's or step's energy was checked. In 162 cases drawn at random, a wider search from another seed found a top over 0.1 eV lower in r²SCAN for 11, by up to 1.05 eV (65% of its barrier). In 124 cases, VASP's r²SCAN barrier on the same structures differed by 0.01 eV on average (0.9%). A site alone was relaxed once from the clean stack's structure, with no search for lower forms. ", "notes": ["In HSE06 and r²SCAN the step between the relaxed ends differs from its name, as Si126–N232 is bonded at both ends.", "In HSE06 the program warned that an end may lie above its minimum, which would make the barrier from it too low.", "In HSE06, HISS, LC-ωPBE, r²SCAN, r²SCAN+rVV10 and RPBE the start has an electron in the stack's own bands, or on atoms further from the site. Its energy then may depend on this thin cell, so no barrier or reaction energy uses it."], "conventions": "The reaction energy is the end's less the start's. Each is this route's own local minimum, with the reactants or the products side by side, and their lowest form can lie well under it. Atoms keep their numbers in the clean stack, but for added ones and the site's own H, which follow those, and z runs across the layers. Each near atom is given in one periodic image, so a bond may cross the cell's edge. An IAO charge is an atom's charge in our DFT code's intrinsic atomic orbitals.", "bonds_in_HSE06": {"broken": ["N232–H235"]}, "reverse_barrier_eV": {"HSE06": 0.38, "HISS": 0.53, "LC-ωPBE": 0.5, "r²SCAN": 0.25, "r²SCAN+rVV10": 0.25, "RPBE": 0.15}, "eV over the neutral dangling bond alone and NH₃ in the gas": {"top": {"HSE06": 0.45, "HISS": 0.42, "LC-ωPBE": 0.48, "r²SCAN": 0.1, "r²SCAN+rVV10": -0.16, "RPBE": 0.95}, "end": {"HSE06": 0.07, "HISS": -0.11, "LC-ωPBE": -0.02, "r²SCAN": -0.16, "r²SCAN+rVV10": -0.41, "RPBE": 0.8}}, "paths": {"HSE06": {"distance_along_it_angstrom": [0.0, 1.53, 2.9, 4.75, 6.01, 8.11, 9.35], "uncorrected_energy_eV": [0.0, 0.09, 0.01, 2.07, 1.93, 1.68, 1.69], "lengths_angstrom": {"Si126–N232": [1.83, 1.83, 1.83, 1.73, 1.68, 1.67, 1.67], "N232–H235": [1.04, 1.04, 1.04, 1.51, 2.31, 3.49, 3.77]}}, "r²SCAN": {"distance_along_it_angstrom": [0.0, 1.55, 2.87, 4.38, 5.75, 7.55, 8.8], "uncorrected_energy_eV": [0.0, 0.09, 0.03, 1.83, 1.74, 1.59, 1.58], "lengths_angstrom": {"Si126–N232": [1.83, 1.83, 1.83, 1.73, 1.68, 1.67, 1.67], "N232–H235": [1.04, 1.04, 1.03, 1.57, 2.34, 3.24, 3.83]}}}, "hydrogen's_vibrations_in_r²SCAN": {"moving_atoms_with_all_others_held": ["H235"], "harmonic_modes_per_cm": {"start": [1189, 1292, 3008], "top": ["1080i", 595, 678], "end": [204, 256, 417]}, "zero_point_energy_to_add_eV": {"barrier": {"H": -0.261, "D": -0.185}, "reverse_barrier": {"H": 0.025, "D": 0.017}, "reaction_energy": {"H": -0.286, "D": -0.202}}}, "rates": {"about": "Estimates as (kT/h) exp(−barrier/kT), with any zero-point term above, and with no entropy or tunnelling. They are for atoms that already lie as at that end, so the supply of a reactant isn't in them. A barrier under 0.15 eV has none, nor has a path with no top between its ends, or an end that is held or that lies over a dip. The isotope ratio is from the harmonic partition functions of the modes above. An error of 0.1 eV is a factor of 18 at 125 °C, and of 6 at 400 °C.", "reverse at 125 °C": {"log10_per_second": {"HSE06": 7.8, "HISS": 5.9, "LC-ωPBE": 6.3, "r²SCAN": 9.4, "r²SCAN+rVV10": 9.4, "RPBE": 10.7}, "spread_in_decades": 4.8, "rate_over_that_with_D_for_every_moving_H": 1.2}, "reverse at 400 °C": {"log10_per_second": {"HSE06": 10.1, "HISS": 9.0, "LC-ωPBE": 9.2, "r²SCAN": 11.1, "r²SCAN+rVV10": 11.1, "RPBE": 11.8}, "spread_in_decades": 2.8, "rate_over_that_with_D_for_every_moving_H": 1.3}}, "electrons_in_HSE06": {"gap of Si, eV": 1.13, "start": {"iao_charges": {"N232": -0.74, "H233": 0.36, "H234": 0.36, "H235": 0.35, "Si126": 1.82}, "hirshfeld_spins": {"Si55": 0.01, "Si39": 0.01, "Si48": 0.01, "Si49": 0.01}}, "top": {"iao_charges": {"N232": -0.84, "H233": 0.34, "H234": 0.34, "H235": -0.04, "Si126": 1.79}, "hirshfeld_spins": {"H235": 0.38, "N232": 0.17}, "localised orbitals over the valence edge of Si": [{"eV": 1.53, "spin": "up", "filling": 0.9, "largest_shares": {"H235": 0.49, "N232": 0.2}}]}, "end": {"iao_charges": {"N232": -1.0, "H233": 0.32, "H234": 0.32, "H235": 0.03, "Si126": 1.77}, "hirshfeld_spins": {"H235": 0.75}, "localised orbitals over the valence edge of Si": [{"eV": -1.94, "spin": "up", "filling": 1.0, "largest_shares": {"N232": 0.64}}, {"eV": -1.94, "spin": "down", "filling": 1.0, "largest_shares": {"N232": 0.64}}]}}, "ends_in_HSE06": {"start": [{"atom": "N232", "bonds_angstrom": {"H234": 1.02, "H233": 1.022, "H235": 1.037, "Si126": 1.827}, "bond_angles_degrees": [105.7, 106.6, 108.6, 109.8, 112.5, 113.3]}, {"atom": "H233", "bonds_angstrom": {"N232": 1.022}}, {"atom": "H234", "bonds_angstrom": {"N232": 1.02}}, {"atom": "H235", "bonds_angstrom": {"N232": 1.037}}, {"atom": "Si126", "bonds_angstrom": {"O208": 1.565, "O172": 1.578, "O204": 1.594, "N232": 1.827}, "bond_angles_degrees": [102.0, 104.2, 109.1, 112.4, 113.2, 114.7]}], "end": [{"atom": "N232", "bonds_angstrom": {"H234": 1.003, "H233": 1.005, "Si126": 1.666}, "bond_angles_degrees": [113.4, 122.8, 123.8]}, {"atom": "H233", "bonds_angstrom": {"N232": 1.005}}, {"atom": "H234", "bonds_angstrom": {"N232": 1.003}}, {"atom": "H235", "bonds_angstrom": {}}, {"atom": "Si126", "bonds_angstrom": {"O208": 1.593, "O172": 1.611, "O204": 1.641, "N232": 1.666}, "bond_angles_degrees": [105.1, 106.9, 108.6, 109.8, 110.8, 115.3]}]}, "near_atoms_in_HSE06_angstrom": {"start": {"H235": [-0.2, 0.0, 1.27], "N232": [-0.93, -0.7, 1.0], "H233": [-1.79, -0.38, 1.44], "H234": [-1.07, -0.63, -0.01], "O164": [0.83, 1.2, 2.1], "O190": [1.72, -0.28, -1.78], "O206": [-1.96, 1.68, -0.57], "O194": [-0.29, -1.91, -1.76], "Si132": [0.41, -0.72, -2.6], "O180": [-0.69, 0.45, -2.57], "Si126": [-0.53, -2.4, 1.53], "Si141": [-1.23, 1.87, -2.02], "O201": [2.78, 0.98, 0.22], "O204": [0.3, -3.13, 0.38], "Si149": [2.16, 1.89, 1.41], "Si138": [2.9, 0.74, -1.39], "O172": [0.25, -2.21, 2.89], "Si139": [-0.09, -3.39, -1.18], "Si145": [0.16, 1.79, 3.49], "O218": [-1.35, 1.24, 3.52], "O208": [-1.96, -3.01, 1.74], "O212": [2.6, -1.1, 3.05], "O162": [-4.0, 1.07, 0.93], "Si143": [1.69, -2.32, 3.6], "O196": [-3.5, -0.07, 3.22], "Si135": [-2.5, 0.49, 4.38], "Si151": [-4.64, 0.71, 2.37], "Si147": [-3.29, -3.92, 1.78], "O128": [4.41, -3.2, -0.56], "O199": [2.42, -3.7, 3.18], "H129": [4.0, -3.55, -1.35]}, "top, those over 0.1 Å from the start": {"H235": [0.0, 0.0, 0.0], "N232": [-0.99, -0.72, 0.88], "H233": [-1.07, 0.0, 1.59], "H234": [-1.8, -0.67, 0.27], "O190": [1.82, -0.34, -1.9], "Si126": [-0.56, -2.29, 1.48], "O172": [0.27, -2.08, 2.83], "O208": [-1.85, -3.14, 1.84], "O128": [4.43, -3.01, -0.59], "H129": [4.03, -3.86, -0.79]}, "end, those over 0.1 Å from the start": {"H235": [2.62, -1.8, 0.54], "H233": [-0.45, 0.1, 1.17], "H234": [-1.75, -0.54, 0.33], "O194": [-0.32, -2.0, -1.85], "Si126": [-0.56, -2.25, 1.46], "O218": [-1.34, 1.33, 3.59], "O208": [-1.86, -3.12, 1.76], "O128": [4.5, -3.33, -0.69], "H129": [3.81, -2.91, -0.18]}}, "other_routes_in_r²SCAN": ["Its top lies 0.00 eV over the given one's, and in it Si126–N232 doesn't change as named.", "Its top lies 0.06 eV over the given one's, and in it Si126–N232 doesn't change as named."], "run_times": ["r²SCAN relaxation in our DFT code (231 atoms): 48 s on 16 vCPUs (AMD EPYC).", "r²SCAN single point with a search for lower states in our DFT code, 5 runs (230 to 234 atoms): 91 to 1,075 s each on 16 vCPUs (AMD EPYC, Intel Xeon).", "sketches of the reaction's routes from a model of springs: 4 s on 2 vCPUs (AMD EPYC).", "searches for saddles and their ends with a learned potential, and not DFT (234 atoms): 31 s on one shared H100.", "r²SCAN single point in our DFT code, 6 runs (234 atoms): 114 to 525 s each on 16 vCPUs (AMD EPYC, Intel Xeon).", "r²SCAN relaxation of a reaction's end in our DFT code, 14 runs (230 to 234 atoms): 91 to 835 s each on 16 vCPUs (AMD EPYC, Intel Xeon).", "search of the reaction's routes with the learned potential PET-MAD (234 atoms): 951 s on 16 vCPUs (AMD EPYC).", "r²SCAN elastic band in our DFT code, 3 runs (234 atoms): 4,327 to 9,439 s each on 16 vCPUs (AMD EPYC 9755, Intel Xeon).", "HSE06 relaxation in our DFT code (231 atoms): 241 s on 16 vCPUs (AMD EPYC).", "HSE06 single point with a search for lower states in our DFT code, 4 runs (230 to 234 atoms): 28 to 36 s each on one H100.", "HSE06 relaxation of a reaction's end in our DFT code, 2 runs (234 atoms): 451 to 1,167 s each on 16 vCPUs (AMD EPYC, Intel Xeon).", "HSE06 elastic band in our DFT code (234 atoms): 464 s on one H100.", "HSE06 single point with a search for lower states in our DFT code (234 atoms): 3,430 s on 32 vCPUs (Intel Xeon).", "HSE06 relaxation of a reaction's end in our DFT code (230 atoms): 20 s on one H200.", "HISS single point with a search for lower states in our DFT code, 3 runs (231 to 234 atoms): 45 to 59 s each on one H100.", "HISS single point with a search for lower states in our DFT code (234 atoms): 1,596 s on 32 vCPUs (AMD EPYC).", "HISS single point with a search for lower states in our DFT code (230 atoms): 45 s on one H200.", "RPBE single point with a search for lower states in our DFT code, 5 runs (230 to 234 atoms): 56 to 375 s each on 16 vCPUs (AMD EPYC, Intel Xeon).", "r²SCAN+rVV10 single point with a search for lower states in our DFT code, 5 runs (230 to 234 atoms): 77 to 913 s each on 16 vCPUs (AMD EPYC, Intel Xeon).", "LC-ωPBE single point with a search for lower states in our DFT code, 3 runs (234 atoms): 1,707 to 3,245 s each on 32 vCPUs (AMD EPYC, Intel Xeon).", "LC-ωPBE single point with a search for lower states in our DFT code (231 atoms): 69 s on one H100.", "LC-ωPBE single point with a search for lower states in our DFT code (230 atoms): 64 s on one H200.", "r²SCAN displacements of hydrogen in our DFT code, 3 runs (234 atoms): 238 to 425 s each on 16 vCPUs (AMD EPYC)."]}